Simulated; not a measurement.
{"formula": "TiNb2O7", "space_group": "Cm", "property": "point defect", "of": {"defect": "O vacancy", "site": ["O", "2a", 0.5424, 0, 0.5525]}, "method": {"name": "DD-RSH-CAM supercell at one k-point, with the atoms held where r²SCAN left them after a search in PBEsol, and corrected for its size", "program": "Our DFT code for the hybrid's energies, with VASP 6.6.1 for the search and the defect's orbitals, our DFT code for the band gap and the permittivities, and pydefect 0.10.1 for the correction", "known_error": "Seven anion vacancies' levels were 0.2 eV from measured ones on average. Those checks against measurement, and any on this hybrid's levels in the notes, took its energies from VASP, and weren't repeated with our DFT code's, which are used here."}, "notes": ["The remaining notes are on the crystal's structure and ground state.", "The gap in r²SCAN is typically 20 to 30% too narrow, by our tests."], "caution": "Some of these results are doubtful; see the notes after them.", "structure": {"cell": {"a": 20.558, "b": 3.809, "c": 11.908, "beta": 120.61}, "sites": [["Ti", "2a", 0, 0, 0], ["Ti", "2a", 0.2161, 0, 0.728], ["Ti", "2a", 0.5937, 0, 0.725], ["Nb", "2a", 0.1106, 0, 0.3647], ["Nb", "2a", 0.1772, 0, 0.9891], ["Nb", "2a", 0.2931, 0, 0.3643], ["Nb", "2a", 0.3684, 0, 0.9897], ["Nb", "2a", 0.4126, 0, 0.7351], ["Nb", "2a", 0.4772, 0, 0.3646], ["O", "2a", 0.0013, 0, 0.3614], ["O", "2a", 0.0431, 0, 0.1683], ["O", "2a", 0.0839, 0, 0.9817], ["O", "2a", 0.1198, 0, 0.7646], ["O", "2a", 0.1669, 0, 0.5494], ["O", "2a", 0.193, 0, 0.3443], ["O", "2a", 0.2432, 0, 0.163], ["O", "2a", 0.2675, 0, 0.9433], ["O", "2a", 0.3165, 0, 0.7797], ["O", "2a", 0.3437, 0, 0.5578], ["O", "2a", 0.3922, 0, 0.3744], ["O", "2a", 0.4184, 0, 0.17], ["O", "2a", 0.4667, 0, 0.9569], ["O", "2a", 0.5035, 0, 0.7405], ["O", "2a", 0.5424, 0, 0.5525], ["O", "2a", 0.5832, 0, 0.3574], ["O", "2a", 0.6654, 0, 0.9398], ["O", "2a", 0.6946, 0, 0.7358], ["O", "2a", 0.7924, 0, 0.356], ["O", "2a", 0.8907, 0, 0.9834], ["O", "2a", 0.9214, 0, 0.7829]], "relaxed_in": "r²SCAN", "starting_structure": "a calculated one from the Materials Project"}, "values": {"host_band_gap_eV": 4.55, "stable_charges": [2, 1, 0], "further_charges_may_be_stable": true, "transition_levels": [{"charges": "+2/+1", "above_valence_band_eV": 3.9, "below_conduction_band_eV": 0.64}, {"charges": "+1/0", "above_valence_band_eV": null, "below_conduction_band_eV": null}]}, "ground_state": {"method": "r²SCAN", "program": "our DFT code", "energy_above_hull_meV_per_atom": 9, "magnetic_order": "none"}, "notes_on_the_results": {"notes": ["By its imaginary polar vibration the perfect crystal would distort at 0 K, and these numbers are for the undistorted form.", "Charges from +2 to 0 were calculated, in a supercell of 90 atoms whose images lie 11.4 Å apart. There, at one mean-value k-point, away from Γ, VASP relaxed eight defect structures with PBEsol, and then, with r²SCAN, the best at each charge that the defect held. A relaxation stops, often at its first step in the second functional, once it is predicted to gain under 4 meV more in the first or 8 meV in the second, and that gain is counted. One that runs out of steps may have up to 50 meV left. The size correction (after Kumagai and Oba) uses a static permittivity taken as 39 to over 200 by axis. In our DFT code's perturbation theory with r²SCAN a polar vibration is imaginary, at 133i cm⁻¹, so the crystal has no static permittivity of its own, and that vibration is taken as real and very soft. Of three sites it is on the one that is lowest at a charge of +2, by 0.92 and 1.71 eV in PBEsol. Its other charges were started only there, and on another site its levels may differ. Of the 21 sites that O has, only three were calculated.", "VASP then ran DD-RSH-CAM on two of the defect's structures and on the perfect cell, with the atoms held. Those are the states that were stable in r²SCAN or might become so, and the hybrid hasn't tested any other charge. The valence-band top is the perfect cell's highest level, moved by r²SCAN's step from its k-point to the true top, and the gap of 4.5 eV is DD-RSH-CAM's by our DFT code. DD-RSH-CAM's share of exact exchange falls from 100% at short range to 19% at long range, which is the inverse of the crystal's electronic permittivity, and is half way between at 0.4 Å. Where a band edge is made of d levels whose shell isn't full, DD-RSH-CAM's gap can be far too wide: by 1 to 3 eV in the monoxides from MnO to NiO (Liu et al., 2020, J. Phys.: Condens. Matter 32, 015502). In our tests it is 0.7 eV too wide in TiO₂, whose shell is empty, and in LiCoO₂, whose cobalt has no moment, it is 6.5 eV where HSE06 gives 4.2. Our DFT code then ran each of VASP's DD-RSH-CAM supercells again, with its own PAW files, starting from VASP's spins, and sought no other spin. The hybrid's energies and forces, the potentials for its size corrections and the perfect cell's levels are all our DFT code's. VASP's runs give only the shapes and heights of the defect's orbitals, which decide whether a state counts, and the atoms' shares of the spin.", "As the Fermi level rises through the gap, the defect's charge goes from +2 to +1, then 0. (+2/+1) lies 3.90 eV above the valence-band top and 0.64 eV below the conduction-band bottom. (+1/0) isn't settled: at a charge of 0, a further electron may well be held like the one before it, but this method can't show by how much. It isn't known whether the defect can turn negative.", "Counting from the valence-band top, the study from r²SCAN's energies, in HSE06's gap of 3.5 eV, has (+2/+1) at 3.49 eV; (+1/0) not settled. That puts (+2/+1) 0.04 eV below HSE06's conduction-band bottom. That study's energy at a charge of +1 isn't plain r²SCAN's, whose self-interaction tends to spread a carrier. The trapped electron's energy is taken from its orbital, as calculated in the same structure without that carrier.", "At a charge of +2, its nearest Ti (at first 1.77 Å away) moves about 0.3 Å outwards, and its nearest Nb (at first 1.94 Å away) moves about 0.35 Å outwards. At a charge of +1, with one unpaired electron and 91% of the atoms' spin on one Ti, its nearest Ti (at first 1.77 Å away) moves about 0.2 Å outwards, and its nearest Nb (at first 1.94 Å away) moves about 0.35 Å outwards.", "At a charge of +1, DD-RSH-CAM leaves a force of 1.9 eV/Å, net of any in the perfect cell, on an atom, so that state might gain up to some tenths of an eV by relaxing.", "Another form of this crystal is 4 meV per atom lower, so this one may be unstable to a distortion that this supercell can't hold."]}, "run_times": {"this_property": ["Our DFT code, r²SCAN DFPT permittivity and Born charges with their ground state (30 atoms, 40 k-points, further k-points of its own for the field's response): 40 s on 16 vCPUs (Intel Xeon).", "Our DFT code, RPA@r²SCAN dielectric matrix at one q-point with its ground state (30 atoms, 3 k-points, 1,674 empty bands, 150 eV screening cutoff): 2.2 min on 16 vCPUs (AMD EPYC).", "Our DFT code, DD-RSH-CAM single point (30 atoms, 24 k-points): 4.2 min on 16 vCPUs (AMD EPYC).", "Our DFT code, DD-RSH-CAM's screened stand-in single point with band energies (30 atoms, 24 k-points, bands at 4 k-points): 7.2 min on 16 vCPUs (AMD EPYC).", "Our DFT code, r²SCAN single point (30 atoms, 24 k-points): 22 s on 4 vCPUs (AMD EPYC).", "Our DFT code, HSE06 single point with band energies (30 atoms, 24 k-points, bands at 4 k-points): 5.1 min on 16 vCPUs (AMD EPYC).", "Our DFT code, r²SCAN single point with band energies (30 atoms, 48 k-points, bands at 4 k-points): 14 s on 16 vCPUs (AMD EPYC).", "Our DFT code, r²SCAN DFPT Γ-point phonons, permittivity and Born charges with their ground state (30 atoms, 40 k-points, further k-points of its own for the field's response): 2.7 min on 16 vCPUs (AMD EPYC).", "pydefect, finite-size charge corrections, 14 runs: 2 to 6 s each on 4 vCPUs, summing to 42 s.", "Our DFT code, DD-RSH-CAM single point of a supercell, 3 runs (1 k-point): from 4.7 min (89 atoms) to 16 min (89 atoms, spin-polarised) on 4 vCPUs (Intel Xeon), summing to 27 min.", "Its runs, timed or not, include those on the perfect crystal, and the semilocal search for the defect's structures."]}}